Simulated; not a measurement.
{"formula": "Li2Sc2ZrSe6", "space_group": "C2/m", "property": "orbital make-up of the electronic states", "method": {"name": "r²SCAN, with Löwdin's projections of the states", "program": "our DFT code", "known_error": "In our tests on 61 crystals, our DFT code and VASP agreed within 0.05 eV on a centre and 1 point on a share nine times in ten, but another choice of orbitals often changes a share by 10 to 60% of itself, and typically moves a centre by 0.1 eV, or by 0.3 for an early metal's d and 0.7 for a metal's p."}, "notes": ["Our DFT code projects the states on free atoms' orbitals, made orthogonal by Löwdin's method, and our own script averages over energy, so counts and shares are approximate.", "A shell's centre is the mean energy of the middle 80% of its filled states, over all its element's atoms, and its marks are the means around their 10% and 90% points. Its count includes its share of the bonds, so a formally empty shell has one too.", "Energies are from the valence-band top, and states are counted down to −17 eV. A shell may have gaps between its marks, so its centre is a mean and needn't be a level. Weight in a distant band can pull a mark far out, and the centre too.", "The shares of the highest filled and the lowest empty state are means over any states that are degenerate with them. Those within 0.3 eV can differ, since a flatter band nearby can outweigh that state.", "The rest of the states lies in shells that aren't named, such as most elements' outer s, or in no orbital, as between the atoms. Most metals' empty p shells aren't projected on, so their neighbours' counts and shares take in part of that weight.", "The d shell of Sc is wide enough to take in part of the neighbours' states, so its weight in the filled states can be too high.", "These states are calculated without spin–orbit coupling, which would split Se 4p.", "The remaining notes are on the crystal's structure and ground state.", "The gap in r²SCAN is typically 20 to 30% too narrow, by our tests."], "structure": {"cell": {"a": 6.675, "b": 11.521, "c": 6.819, "beta": 108.9}, "sites": [["Li", "4g", 0, 0.1657, 0], ["Sc", "4h", 0, 0.3334, 0.5], ["Zr", "2c", 0, 0, 0.5], ["Se", "4i", 0.2513, 0, 0.2605], ["Se", "8j", 0.2443, 0.1664, 0.7395]], "relaxed_in": "r²SCAN", "starting_structure": "a calculated one from the Alexandria database"}, "values": {"filled_shells": {"Sc 3d": {"electrons_per_atom": 1.6, "centre_eV": null, "lower_mark_eV": null, "upper_mark_eV": -1.2}, "Zr 4d": {"electrons_per_atom": 2.6, "centre_eV": null, "lower_mark_eV": null, "upper_mark_eV": -1.7}, "Se 4p": {"electrons_per_atom": 4.8, "centre_eV": -2.28, "lower_mark_eV": -3.8, "upper_mark_eV": -0.9}}, "shares_within_0.3_eV_of_the_valence_band_top_percent": {"Se 4p": 95, "Sc 3d": 2, "Zr 4d": 1, "the rest": 2}, "shares_within_0.3_eV_of_the_conduction_band_bottom_percent": {"Sc 3d": 42, "Zr 4d": 40, "Se 4p": 12, "the rest": 7}, "shares_of_the_highest_filled_state_percent": {"Se 4p": 99, "the rest": 1}, "shares_of_the_lowest_empty_state_percent": {"Sc 3d": 44, "Zr 4d": 39, "Se 4p": 10, "the rest": 7}}, "ground_state": {"method": "r²SCAN", "program": "our DFT code", "energy_above_hull_meV_per_atom": 8, "magnetic_order": "none"}, "notes_on_the_results": {"notes": ["Part of Sc 3d lies far down, among the s bands, which pull its lower mark down to −8.3 eV, and can pull its centre too, which comes out at −2.44 eV, so neither is given as a value.", "Part of Zr 4d lies far down, among the s bands, which pull its lower mark down to −9.0 eV, and can pull its centre too, which comes out at −3.06 eV, so neither is given as a value."]}, "run_times": {"this_property": ["Our DFT code, r²SCAN single point with density of states (11 atoms, 100 k-points, 900-point k-mesh for the density of states): 29 s on 16 vCPUs (Intel Xeon)."]}}